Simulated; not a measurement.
{"material": "amorphous Co₈₂B₁₈", "nominal_atomic_percent": {"B": 18.0, "Co": 82.0}, "how_its_cells_were_made": "The learned potential PET-OMat-S 1.0 cooled 4 melts of about 100 atoms (starting temperature 2500 to 2700 K) at 69 to 75 K/ps, with its pressure corrected to DFT's, to 45% of their starting temperature, and then to 300 K in a few ps. VASP, in r²SCAN at one k-point, with collinear spin from a ferromagnetic start, then relaxed each glass's atoms and volume at 0 K. So fast a quench leaves more disorder than a real glass has, and the composition may really crystallise or unmix.", "cell": "Number 3 of 4. One cell's values scatter about the glass's.", "atoms_in_the_cell": {"B": 18, "Co": 82}, "structure": {"method": "A learned potential's quench, relaxed in r²SCAN by VASP.", "cubic_cell_side_angstrom": 9.977, "positions_angstrom": {"B": [[6.4, 8.76, 2.71], [4.46, 5.11, 9.6], [0.11, 9.65, 7.69], [9.22, 6.95, 4.67], [0.84, 2.09, 2.08], [4.86, 8.2, 6.97], [0.88, 5.49, 0.99], [1.8, 7.18, 6.49], [9.1, 8.23, 1.3], [5.7, 4.07, 2.48], [2.54, 7.83, 9.31], [0.6, 2.02, 5.23], [1.31, 4.02, 9.8], [9.75, 0.92, 9.23], [6.61, 6.57, 9.64], [2.89, 0.84, 0.02], [3.98, 9.63, 4.4], [7.71, 2.91, 0.51]], "Co": [[3.4, 6.99, 7.74], [0.84, 1.59, 7.37], [9.35, 0.5, 5.77], [6.46, 4.23, 6.17], [6.29, 2.97, 4.14], [0.68, 4.16, 5.35], [9.96, 6.16, 6.44], [8.36, 4.75, 7.39], [2.39, 8.78, 3.31], [0.04, 5.45, 3.01], [2.0, 2.41, 3.79], [7.2, 7.95, 0.9], [3.86, 6.41, 3.95], [8.26, 0.81, 7.77], [2.44, 4.62, 3.8], [9.64, 3.83, 1.04], [5.74, 0.79, 8.17], [5.96, 5.45, 8.21], [9.14, 2.88, 8.84], [4.16, 1.68, 4.44], [8.68, 8.38, 6.95], [4.9, 2.5, 6.62], [2.61, 5.35, 6.13], [3.01, 8.85, 1.0], [6.51, 1.81, 2.02], [0.63, 9.73, 1.41], [8.32, 6.86, 8.6], [9.02, 1.57, 1.37], [7.73, 7.0, 3.17], [2.51, 5.74, 9.69], [1.47, 6.64, 4.44], [7.33, 0.94, 9.88], [1.95, 3.83, 1.75], [4.07, 5.16, 1.71], [4.71, 1.51, 0.33], [3.33, 8.03, 5.48], [5.61, 9.43, 0.53], [6.09, 5.53, 3.95], [7.7, 4.07, 2.38], [6.22, 0.39, 4.12], [4.61, 0.02, 2.53], [0.06, 5.41, 9.03], [8.94, 9.05, 9.45], [4.41, 0.13, 6.31], [5.02, 6.21, 6.11], [6.33, 5.84, 1.52], [2.24, 9.26, 7.16], [2.61, 1.07, 2.01], [4.36, 4.13, 4.93], [3.93, 4.29, 7.71], [8.21, 1.58, 3.9], [4.64, 7.1, 9.9], [6.88, 1.6, 6.01], [3.32, 3.36, 9.81], [2.6, 2.77, 6.04], [4.79, 7.58, 2.2], [9.73, 3.15, 3.44], [3.16, 1.62, 8.11], [0.09, 7.99, 3.03], [6.78, 2.93, 8.28], [6.67, 9.3, 6.35], [6.39, 8.31, 8.44], [8.82, 2.85, 6.17], [0.83, 7.52, 0.47], [1.47, 9.7, 9.23], [7.75, 4.76, 9.72], [8.14, 9.66, 2.34], [8.16, 8.85, 4.54], [0.59, 8.51, 5.44], [2.25, 6.65, 2.12], [1.22, 2.02, 0.09], [5.61, 8.1, 4.55], [0.37, 0.55, 3.56], [5.71, 3.66, 0.44], [7.33, 6.72, 5.87], [0.76, 7.63, 8.12], [1.42, 3.98, 7.76], [4.18, 2.83, 2.43], [8.38, 4.89, 4.74], [8.84, 6.2, 1.17], [2.14, 0.47, 5.22], [4.02, 9.27, 8.74]]}}, "density": {"method": "The volume that VASP's r²SCAN gave after the learned potential's quench.", "known_error": "Against 31 measured amorphous metals it was 3% high on average, and its root-mean-square error in a change was 9%.", "g_per_cm3": 8.41}}